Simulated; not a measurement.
{"formula": "Rb3CePu2Se6", "space_group": "C2/m", "property": "refractive index and optical absorption", "method": {"name": "r²SCAN+rVV10 by independent particles, moved to HSE06's gap, without excitons, local fields, phonons or spin–orbit coupling", "program": "dft", "known_error": "We have no test on magnets, and in our tests on 54 other crystals with direct gaps over 1.2 eV, it missed the refractive index measured below the gap by 3% on average."}, "notes": ["Spin–orbit coupling, which is left out, splits a partly filled f shell, and may change the gap and this spectrum markedly.", "The onsets share the error of HSE06's gap. We have no test on such magnets, and in our tests on four magnetic dioxides of actinides HSE06 missed the measured gap by 0.3 eV on average.", "Coordinates of k are in the reciprocal axes of the conventional cell.", "The remaining notes are on the crystal's structure and ground state.", "r²SCAN leaves the 4f electron of trivalent Ce at the Fermi level, which can make an insulator a metal. A partly filled 4f shell has several states in r²SCAN, and a calculation can end in one that is up to 0.1 eV per atom above the lowest.", "A partly filled 5f shell has several states in r²SCAN, and a calculation can end in one that is up to 0.1 eV per atom above the lowest, with another gap and another ranking of the magnetic orders.", "r²SCAN puts the filled 5f levels of plutonium too high and the empty ones too low, so the real gap may be much wider than r²SCAN's.", "r²SCAN+rVV10 can choose the wrong magnetic order, or give one to a crystal that really has none."], "caution": "Some of these results are doubtful; see the notes after them.", "structure": {"cell": {"a": 7.496, "b": 13.104, "c": 8.249, "beta": 107.81}, "sites": [["Rb", "2a", 0, 0, 0], ["Rb", "4g", 0, 0.3342, 0], ["Ce", "2d", 0, 0.5, 0.5], ["Pu", "4h", 0, 0.1668, 0.5], ["Se", "4i", 0.2286, 0, 0.7003], ["Se", "8j", 0.2354, 0.3316, 0.7006]], "relaxed_in": "r²SCAN+rVV10", "starting_structure": "a calculated one from the Alexandria database"}, "values": {"refractive_index_at_long_wavelengths": 2.15, "electronic_permittivity": 4.62, "refractive_index_at_589_nm": 2.26, "refractive_index_at_589_nm_by_polarisation": {"nearly perpendicular to the ab plane": 2.1, "at 4° from a": 2.31, "along b": 2.35}, "birefringence_at_long_wavelengths": 0.175, "birefringence_at_589_nm": 0.253, "abbe_number": null, "onset_of_direct_absorption_at_1_per_μm_eV": 2.31, "onset_above_band_gap_eV": 0.27, "onset_of_direct_absorption_at_10_per_μm_eV": 3.62, "direct_absorption_at_589_nm_per_μm": 0, "efficiency_of_an_ideal_solar_cell_0.5_μm_thick_by_direct_absorption_percent": 7.7}, "ground_state": {"method": "r²SCAN+rVV10", "program": "dft", "energy_above_hull_meV_per_atom": 0, "magnetic_order": "ferromagnetic", "kind_of_order_is_decided_in_this_method": false}, "notes_on_the_results": {"notes": ["Every transition is moved up by 1.99 eV, which makes the least direct gap 2.31 eV, as in HSE06. The band gap in HSE06 is 2.04 eV, and without phonons nothing is absorbed between the two.", "The transition across r²SCAN+rVV10's least direct gap, at the zone-boundary point k = (0, 0, 0.5), is forbidden or nearly so: its Kane energy 2|p|²/m is under 0.01 eV. The first transition at that point whose mean Kane energy is 1 eV or more lies 2.36 eV higher.", "Some polarisation reaches 1 per μm at 2.31 eV, but from 2.47 to 2.90 eV none does, and only at 3.04 eV do they all. The first polarisation lies along b and the last perpendicular to the ab plane, 90° apart. In between, the strongest absorption falls back to 0.04 per μm, at 2.74 eV.", "Up to 9 eV, the mean ε₂, smoothed by 0.1 eV, has peaks of 2.8 at 4.6 eV and 5.7 at 6.7 eV.", "The mean index rises by 0.0653 from 656 to 486 nm, for an Abbe number of 19.2, which doesn't count, since the crystal absorbs at or near those wavelengths.", "Sunlight (AM1.5G) offers 13.7 mA/cm² above the band gap of 2.04 eV, of which a film 500 nm thick on a mirror, with no reflection at its front, absorbs 4.9 by direct transitions. With only the radiative loss of a perfect absorber with that gap, a film's efficiency would be 7.7%. That is as uncertain as the absorption near the edge.", "The shift exceeds the gap that it corrects, so the strength of the absorption near the edge is uncertain. Where that absorption is strong, the index is uncertain too, even at long wavelengths. In a magnet one shift for all transitions is crude, and those within an ion's own shell, which colour many such crystals, are missing. With Pu, spin–orbit coupling could lower the edge by anything from almost nothing to about 1.2 eV, and no value from this spectrum is corrected for that. If p, d or f levels of Pu form a band edge, spin–orbit coupling mixes them, which can brighten a weak or forbidden transition, though not one that parity forbids, and can shrink the spread between polarisations. r²SCAN+rVV10 misplaces the f levels of Ce and Pu, so the transitions from or to them are unreliable.", "A weaker band lies below the main absorption, and the onset at 1 per μm may be either's.", "The remaining notes are on the crystal's structure and ground state.", "The ground state's moments on plutonium are the spins alone, without the orbital moments that spin–orbit coupling brings. The real moments on plutonium, and their order, may be quite different, or they may vanish.", "The magnetic order is undecided, since the lowest states are too close to rank with confidence."]}, "run_times": {"this_property": ["HSE06 single point with band energies, 2 runs (12 atoms, 3×3×3 k-mesh, bands at 5 k-points, spin-polarised): 4.8 to 21 min each on 16 vCPUs (AMD EPYC).", "PBEsol+U single point, 2 runs (12 atoms, 8 k-points, spin-polarised): 35 s to 9.8 min each on 4 vCPUs (Intel Xeon).", "PBEsol+U search for the lowest filling of the orbitals (12 atoms, 8 k-points, spin-polarised, light settings): 7.7 min on 4 vCPUs (Intel Xeon).", "r²SCAN+rVV10 single point with independent-particle optics, 2 runs (12 atoms, 120 k-points, spin-polarised): 5.4 min (1 k-point for the optics, 53 empty bands) and 38 min (103 empty bands, k·p interpolation between the k-points) on 16 vCPUs (Intel Xeon).", "r²SCAN+rVV10 single point with independent-particle optics, with its SCF unconverged (12 atoms, 120 k-points, 1 k-point for the optics, 53 empty bands, spin-polarised): 8.4 min on 16 vCPUs (Intel Xeon).", "Together these used 22 vCPU-hours."]}}